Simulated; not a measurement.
{"formula": "Rh2As", "space_group": "Pnma", "property": "relaxed structure and formation energy", "method": {"name": "r²SCAN", "program": "dft", "known_error": "On compounds other than oxides and halides in our tests, it missed measured formation enthalpies by 0.06 eV per atom and volumes by 1.6% on average. Its competing phases and elements may have used any of our builds. Put on one zero, their energies agreed within 0.13 meV per atom in nine of ten, but about one magnetic run in fifty ended in another state."}, "notes": ["A learned potential took the relaxation's first steps, and DFT finished it. No distortion of lower symmetry was looked for, except any that an order of spins or orbitals brings, so the crystal may be unstable against one.", "The hull is built from a list of measured and predicted phases of these elements, in the same method. Most of those were relaxed by a learned potential and then loosely by DFT, which in a few left the potential's cell as it was.", "In our tests the cohesive energies of 22 transition metals missed by 0.4 eV per atom on average, and a compound carries its elements' errors in proportion.", "The states at the Fermi level are averaged over about 0.1 eV.", "A label such as Rh1 counts that element's sites, in the structure's order.", "The formation energy is relative to fcc Rh and black As (not its usual form).", "A real form can lie above another if it is made at high pressure or temperature. DFT can also misrank two forms, as r²SCAN puts rutile above anatase, and hcp Co above bcc."], "values": {"formation_energy_eV_per_atom": -0.416, "energy_above_hull_meV_per_atom": 109, "cohesive_energy_eV_per_atom": 5.0, "band_gap_eV": 0.0, "states_at_fermi_level_per_eV_per_atom": 0.67, "unenhanced_sommerfeld_coefficient_mJ_per_K2_per_mol_of_atoms": 1.58, "density_g_per_cm3": 10.83, "volume_Å3_per_atom": 14.34, "magnetic_order": "none", "dimensions_of_bonding": 3, "is_polar": false, "nearest_neighbours_Å": {"Rh–As": 2.38}, "neighbours": {"Rh1": "5 As (1 at 2.44, 2 at 2.58 and 2 at 2.86 Å) and 6 Rh at 2.84 to 3.02 Å", "Rh2": "4 As (1 at 2.38, 1 at 2.42 and 2 at 2.50 Å) and 8 Rh at 2.81 to 3.02 Å [RhAs₄ tetrahedron, angles 96 to 118°]", "As": "9 Rh at 2.38 to 2.86 Å"}, "lowest_mixture_of_other_formulas": [{"formula": "Rh4As3", "space_group": "Pnma", "share_of_atoms": 0.778, "formation_energy_eV_per_atom": -0.526, "structure_is_by_analogy": true}, {"formula": "Rh", "share_of_atoms": 0.222}], "energy_above_that_mixture_meV_per_atom": -8}, "structure": {"cell": {"a": 5.928, "b": 3.938, "c": 7.374}, "sites": [["Rh", "4c", 0.0328, 0.25, 0.1712], ["Rh", "4c", 0.1444, 0.25, 0.5708], ["As", "4c", 0.2401, 0.25, 0.8847]], "relaxed_in": "r²SCAN", "before_relaxation": {"source": "a calculated one from the Materials Project", "space_group": "Pnma", "cell": {"a": 5.847, "b": 4.004, "c": 7.525}, "sites": [["Rh", "4c", 0.032, 0.25, 0.1784], ["Rh", "4c", 0.1472, 0.25, 0.5733], ["As", "4c", 0.2334, 0.25, 0.8884]]}}, "notes_on_the_results": {"notes": ["Through its 5 As, Rh1 shares edges with 12 Rh, and corners with 16 Rh (Rh–As–Rh 112 to 149°). Through its 4 As, Rh2 shares edges with 8 Rh, and corners with 16 Rh (Rh–As–Rh 104 to 149°).", "The crystal lies 109 meV per atom above another structure of this formula, one from the Materials Project in space group Fm-3m. That structure has a formation energy of −0.525 eV per atom and 15.4 Å³ per atom, and is listed with 3 atoms in its primitive cell. On its own mesh of k-points, that structure's gap is zero in r²SCAN. The Materials Project or the COD lists a sample in that space group.", "The relaxed crystal is itself among the listed phases, one from the Materials Project, and the Materials Project or the COD lists a sample in its space group.", "No lower state came from starting with parallel or opposed spins."]}, "run_times": {"relaxation_and_ground_state": ["r²SCAN single point, 10 runs (12 atoms): from 17 s (200 k-points, light settings) to 47 s (200 k-points, spin-polarised, light settings) on 4 vCPUs (AMD EPYC), summing to 4.8 min.", "r²SCAN single point (12 atoms, 540 k-points): 13 s on 16 vCPUs (AMD EPYC).", "r²SCAN relaxation (12 atoms, 224 k-points, 7 steps): 18 s on 16 vCPUs (AMD EPYC).", "r²SCAN single point with band energies (12 atoms, 280 k-points, bands at 212 k-points): 16 s on 16 vCPUs (AMD EPYC).", "Together these used 32 vCPU-minutes."]}}